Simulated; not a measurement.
{"formula": "Ba6Te3SeS2", "space_group": "C2/m", "property": "point defect", "of": {"defect": "F on Se's site"}, "method": {"name": "DD-RSH-CAM supercell at one k-point, with the atoms held where r²SCAN+rVV10 left them after a search in PBEsol, and corrected for its size", "program": "VASP 6.6.1, with our DFT code for the band gap and the permittivities, and pydefect 0.10.1 for the correction", "known_error": "Seventeen donors' levels were 0.19 eV from measured ones on average, but the six deeper than 0.1 eV were 0.4 off and the worst 1.7."}, "notes": ["Charges from +1 to −1 were calculated, in a supercell of 48 atoms whose images lie 12.6 Å apart. There, at one mean-value k-point, away from Γ, VASP relaxed ten defect structures with PBEsol, and then, with r²SCAN+rVV10, the best at each charge that the defect held. A relaxation stops, often at its first step in the second functional, once it is predicted to gain under 4 meV more in the first or 8 meV in the second, and that gain is counted. One that runs out of steps may have up to 50 meV left. The size correction (after Kumagai and Oba) uses a static permittivity of 12.1 to 12.3 by axis.", "Only the nearest neighbours are listed, so longer bonds may be left out.", "A shallow level's depth isn't the hybrid's own, since the model takes its mass and permittivity from the study in r²SCAN.", "The remaining notes are on the crystal's structure and ground state.", "The gap in r²SCAN+rVV10 is typically 20 to 30% too narrow, by our tests.", "With spin–orbit coupling a gap in r²SCAN+rVV10 is usually too narrow, so it needn't be nearer the real one than the gap without."], "caution": "Some of these results are doubtful; see the notes after them.", "values": {"host_band_gap_eV": 2.88, "stable_charges": [1, 0], "transition_levels": [{"charges": "+1/0", "above_valence_band_eV": 2.84, "below_conduction_band_eV": 0.04, "kind": "shallow donor"}]}, "structure": {"cell": {"a": 8.233, "b": 14.259, "c": 8.277, "beta": 109.37}, "sites": [["Ba", "4i", 0.2376, 0, 0.729], ["Ba", "8j", 0.246, 0.3306, 0.73], ["Te", "2a", 0, 0, 0], ["Te", "4g", 0, 0.3351, 0], ["Se", "2d", 0, 0.5, 0.5], ["S", "4h", 0, 0.167, 0.5]], "relaxed_in": "r²SCAN+rVV10", "starting_structure": "a calculated one from the Alexandria database"}, "ground_state": {"method": "r²SCAN+rVV10", "program": "our DFT code", "energy_above_hull_meV_per_atom": 26, "magnetic_order": "none"}, "notes_on_the_results": {"notes": ["VASP then ran DD-RSH-CAM on two of the defect's structures and on the perfect cell, with the atoms held. Those are the states that were stable in r²SCAN or might become so, and the hybrid hasn't tested any other charge. The valence-band top is the perfect cell's highest level, moved by r²SCAN's step from its k-point to the true top, and the gap of 2.9 eV is DD-RSH-CAM's by our DFT code. These values leave out spin–orbit coupling, which narrows the ground state's gap by 0.23 eV. DD-RSH-CAM's share of exact exchange falls from 100% at short range to 20% at long range, which is the inverse of the crystal's electronic permittivity, and is half way between at 0.4 Å.", "As the Fermi level rises through the gap, the defect's charge goes from +1 to 0. (+1/0) is shallow: no deeper state of its electron was found, and a hydrogen-like model with a calculated band mass of 0.39 free-electron masses binds it by roughly 0.036 eV. No negative state was found to be stable in the gap.", "Counting from the valence-band top, the study from r²SCAN+rVV10's energies, in HSE06's gap of 2.3 eV, has (+1/0) shallow, about 0.036 eV from the conduction-band bottom by a hydrogen-like model.", "At a charge of +1, it has 3 Ba at 2.68 to 2.76 Å, where Se had 6 Ba at 3.32 Å (of which 3 Ba are now 4.12 to 4.25 Å away), and lies 1.0 Å off the site.", "In DD-RSH-CAM some of the charge is in a band at a charge of 0, so that state is left out.", "At a charge of −1 the extra electrons spread widely from each of the search's usual starting structures that settled in PBEsol, whose conduction band lies too low. So three distorted starting structures were relaxed again at a k-point where that band lies 0.33 eV higher. None gave a settled structure with those electrons localised in the gap. A DX centre isn't ruled out.", "These further numbers aren't settled. A state at a charge of 0 isn't counted, since some of the charge is in a band. If it is counted, then by DD-RSH-CAM's own states, at +1 and 0, (+1/0) lies 0.15 eV below the conduction-band bottom. The energy of so spread an electron depends on the cell. At its one k-point, the perfect crystal's lowest empty level lies 0.27 eV above the conduction-band bottom, and the electron gains up to 0.29 eV by exchange with itself."]}, "run_times": {"this_property": ["Our DFT code, r²SCAN DFPT permittivity and Born charges with their ground state (12 atoms, 32 k-points, further k-points of its own for the field's response): 34 s on 16 vCPUs (AMD EPYC).", "Our DFT code, RPA@r²SCAN dielectric matrix at one q-point with its ground state (12 atoms, 1 k-point, 1,912 empty bands, 150 eV screening cutoff): 40 s on 16 vCPUs (Intel Xeon).", "Our DFT code, DD-RSH-CAM single point (12 atoms, 3×3×3 k-mesh): 2.4 min on 16 vCPUs (Intel Xeon).", "Our DFT code, DD-RSH-CAM's screened stand-in single point with band energies (12 atoms, 3×3×3 k-mesh, bands at 3 k-points): 2.1 min on 16 vCPUs (AMD EPYC).", "Our DFT code, r²SCAN single point, 2 runs (12 atoms): 15 s (3×3×3 k-mesh) and 36 s (100 k-points) on 4 vCPUs (AMD EPYC).", "Our DFT code, r²SCAN single point with band energies, 3 runs (12 atoms, 3×3×3 k-mesh): from 11 s (bands at 47 k-points) to 21 s (bands at 75 k-points) on 16 vCPUs (AMD EPYC), summing to 43 s.", "Our DFT code, HSE06 single point with band energies (12 atoms, 3×3×3 k-mesh, bands at 3 k-points): 3.8 min on 16 vCPUs (Intel Xeon).", "Our DFT code, r²SCAN single point with band energies (12 atoms, 36 k-points, bands at 4 k-points): 29 s on 4 vCPUs (Intel Xeon).", "Our DFT code, r²SCAN DFPT Γ-point phonons, permittivity and Born charges with their ground state (12 atoms, 32 k-points, further k-points of its own for the field's response): 98 s on 16 vCPUs (Intel Xeon).", "pydefect, finite-size charge corrections, 9 runs: 2 to 3 s each on 4 vCPUs, summing to 21 s.", "Its runs, timed or not, include those on the perfect crystal, and the semilocal search for the defect's structures."]}}